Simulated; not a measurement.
{"formula": "Ti2CrSi2", "space_group": "P4/mbm", "property": "magnetic ground state among collinear orders", "method": {"name": "r²SCAN", "program": "dft", "known_error": "On metals of V to Ni other than oxides and halides in our tests, it told rightly whether a magnet has a net moment or is an antiferromagnet in 82 of 96, made strong magnets' net moments 14% too large on average, and gave moments to 13 of 22 that have no magnetic order. Its competing phases and elements may have used any of our builds. Put on one zero, their energies agreed within 0.13 meV per atom in nine of ten, but about one magnetic run in fifty ended in another state."}, "notes": ["The moments are spins alone, and a site's is that within a sphere whose radius is about 0.4 of its atom's shortest bond.", "The polarisation is averaged over about 0.1 eV.", "Moments that are too large can reverse the polarisation's sign, as they do in iron.", "r²SCAN puts the magnetic metals Cr, Fe and Co too low in energy beside many of their compounds, so one that has been made can seem unstable, most of all where that element is among its competing phases.", "In our tests r²SCAN made most magnetic metals' net moments too large, a few by over half. A weak moment can be several times too large, and even a large one may not be real."], "caution": "Some of these results are doubtful; see the notes after them.", "values": {"magnetic_order": "ferromagnetic", "kind_of_order_is_decided_in_this_method": true, "net_moment_μB_per_formula_unit": 0.53, "magnetisation_T": 0.086, "site_moments_μB": {"Ti": -0.43, "Cr": 1.71}, "spin_polarisation_at_fermi_level_percent": 14, "list_of_orders": [{"order": "parallel spins", "energy_meV_per_magnetic_atom": 0}, {"order": "spins opposed in none of the Cr–Cr pairs at 3.53 Å, half at 4.49 Å and all at 6.35 Å", "energy_meV_per_magnetic_atom": 75}, {"order": "spins opposed in all of the Cr–Cr pairs at 3.53 Å, all at 4.49 Å and none at 6.35 Å", "energy_meV_per_magnetic_atom": 80}, {"order": "spins opposed in none of the Cr–Cr pairs at 3.53 Å, half at 4.49 Å and half at 6.35 Å", "energy_meV_per_magnetic_atom": 81}]}, "structure": {"cell": {"a": 6.355, "c": 3.531}, "sites": [["Ti", "4g", 0.1707, 0.6707, 0], ["Cr", "2b", 0, 0, 0.5], ["Si", "4h", 0.3685, 0.8685, 0.5]], "relaxed_in": "r²SCAN", "starting_structure": "a calculated one from the Alexandria database"}, "ground_state": {"method": "r²SCAN", "program": "dft", "energy_above_hull_meV_per_atom": 46}, "notes_on_the_results": {"notes": ["By their coarse meshes of k-points, the list's energies can be several meV off.", "The opposed moments on Ti are too small to count in the order's name, and over 0.5 μB they would make it ferrimagnetic.", "This is the lowest state found from 16 collinear starts. The list's distances and energies, per Cr, are from rougher runs with fewer k-points, on the structure relaxed from parallel spins. With the two compared states relaxed and with the full k-points, the best other state (spins opposed in all of the pairs at 3.53 Å, all at 4.49 Å and none at 6.35 Å) lies 70 meV per Cr higher. The list leaves out further states, from +89 up."]}}